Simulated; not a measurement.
{"formula": "In6SnBi", "space_group": "P4/mmm", "property": "Mössbauer parameters", "of": {"nucleus": "119Sn"}, "method": {"name": "r²SCAN", "program": "dft", "known_error": "In our tests its isomer shifts missed 27 measured ones by 0.12 mm/s on average, and its splittings were typically a quarter off, and too large for tin(II)."}, "notes": ["The parameters are for atoms at rest. Velocities are for the γ ray of 23.87 keV. The splitting has the sign of eQVzz, for the excited level's tabulated quadrupole moment Q of −132 mb (Stone, IAEA, INDC(NDS)-0833, 2021).", "The isomer shift is against CaSnO₃ or SnO₂, from the density at the nucleus by a straight line that is fitted to the measured shifts of 27 sites. How well it ranks similar crystals hasn't been tested.", "Spin–orbit coupling is left out, which can move the gradients at and beside In, Sn and Bi. In our tests it moved some heavy elements' by next to nothing, and Bi's in Bi₂Se₃ by over half.", "The remaining notes are on the crystal's structure and ground state.", "r²SCAN puts grey tin, the reference for Sn, about 0.1 eV per atom too far below white tin, the metal (against the real difference in Mehl et al., arXiv:2010.07168). So a metal's formation energy can be about 0.1 eV too high for each Sn atom, as our fit to measured intermetallics also finds, with a wide scatter. That changes its energy above the hull only where elemental Sn is a competing phase."], "values": {"sites": {"Sn": {"isomer_shift_mm_per_s": 2.79, "quadrupole_splitting_mm_per_s": -0.31, "Vzz_1e21_V_per_m2": 3.7, "asymmetry": 0.0, "Vzz_axis": "along c"}}}, "structure": {"cell": {"a": 6.412, "c": 5.356}, "sites": [["In", "2e", 0, 0.5, 0.5], ["In", "4j", 0.2478, 0.2478, 0], ["Sn", "1b", 0, 0, 0.5], ["Bi", "1d", 0.5, 0.5, 0.5]], "relaxed_in": "r²SCAN", "starting_structure": "a calculated one from the Alexandria database"}, "ground_state": {"method": "r²SCAN", "program": "dft", "energy_above_hull_meV_per_atom": 78, "magnetic_order": "none"}, "notes_on_the_results": {"notes": ["At Sn, a coarser mesh of k-points changes the quadrupole splitting by 0.03 mm/s.", "By Löwdin's projections, Sn's valence shell holds 1.57 s and 2.30 p electrons, of which the p orbital along the axis of Vzz holds 0.74 electrons, and the two across it 0.78 each on average. These counts move charge from anions to cations, so they compare only between sites with like neighbours, and to about 0.03 electron. In our tests an imbalance of under 0.2 electron followed the gradient poorly. In a few test crystals an s electron was worth about +3.6 mm/s of shift, and a p electron −0.4.", "The remaining notes are on the crystal's structure and ground state.", "The crystal's relaxation began in space group Cmmm with 8 atoms in the primitive cell, and ended within 0.03 Å of the higher symmetry of space group P4/mmm.", "Started from a learned potential's guess instead, DFT relaxes the crystal into another form, with space group Cmmm and 27.54 Å³ per atom, which is 4 meV per atom lower."]}, "run_times": {"this_property": ["r²SCAN single point with electric field gradients, 2 runs (8 atoms): 10 s (800 k-points) and 15 s (1,782 k-points) on 16 vCPUs (AMD EPYC).", "r²SCAN single point (8 atoms, 448 k-points): 23 s on 4 vCPUs (AMD EPYC).", "Together these used 8.2 vCPU-minutes."]}}